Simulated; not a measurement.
{"material": "amorphous La₃₂Lu₃₀Al₂₀Hf₁₈ oxide", "nominal_atomic_percent": {"Al": 7.72, "Hf": 6.95, "La": 12.36, "Lu": 11.58, "O": 61.39}, "how_its_cells_were_made": "The learned potential PET-MAD-S 1.6 cooled 6 melts of about 101 atoms (starting temperature 4100 to 4400 K) at 91 to 280 K/ps, with its pressure corrected to DFT's, to 45% of their starting temperature, and then to 300 K in a few ps. VASP, in r²SCAN+rVV10 without spin, then relaxed each glass's atoms and volume at 0 K. Springs kept the hot anions from pairing. So fast a quench leaves more disorder than a real glass has, and the composition may really crystallise or unmix.", "cell": "Number 6 of 6. One cell's values scatter about the glass's.", "atoms_in_the_cell": {"Al": 8, "Hf": 7, "La": 13, "Lu": 11, "O": 62}, "structure": {"method": "A learned potential's quench, last relaxed in r²SCAN+rVV10 by our DFT code.", "cubic_cell_side_angstrom": 11.179, "positions_angstrom": {"Al": [[2.05, 0.87, 6.15], [2.85, 7.1, 2.4], [7.18, 9.78, 3.26], [11.14, 5.31, 3.02], [10.76, 7.46, 5.23], [11.02, 2.22, 4.46], [7.42, 7.5, 5.47], [10.19, 3.01, 0.9]], "Hf": [[8.37, 6.35, 2.51], [3.83, 4.06, 9.88], [3.47, 8.63, 10.35], [9.12, 5.17, 10.45], [7.65, 8.77, 0.26], [1.6, 0.66, 0.52], [4.01, 0.68, 9.5]], "La": [[0.9, 2.83, 8.92], [4.89, 6.35, 7.36], [8.75, 0.34, 9.05], [0.21, 7.97, 0.66], [1.41, 6.36, 8.57], [1.95, 4.39, 5.52], [5.93, 9.88, 7.31], [5.68, 4.76, 4.06], [4.4, 1.24, 3.8], [9.39, 4.54, 6.38], [2.47, 3.62, 1.77], [9.18, 7.91, 8.26], [7.66, 1.48, 5.5]], "Lu": [[4.51, 2.6, 7.0], [10.1, 10.22, 5.76], [5.36, 10.84, 0.91], [5.65, 6.11, 0.55], [2.2, 8.63, 5.85], [1.51, 10.39, 3.39], [4.86, 8.34, 4.12], [7.02, 2.8, 1.54], [6.93, 3.7, 8.77], [9.62, 11.07, 2.03], [1.11, 10.32, 8.61]], "O": [[7.43, 10.47, 1.43], [7.82, 9.3, 9.53], [4.29, 8.71, 6.2], [10.99, 0.54, 3.87], [3.2, 4.2, 7.85], [1.89, 4.59, 10.19], [4.28, 4.52, 0.61], [3.65, 9.94, 8.72], [7.44, 8.12, 2.46], [0.65, 2.05, 6.04], [2.85, 10.91, 4.93], [11.02, 5.77, 4.8], [5.04, 2.51, 9.08], [8.55, 10.75, 3.87], [9.44, 2.87, 4.87], [5.47, 8.45, 0.07], [6.89, 4.98, 2.04], [0.57, 10.37, 1.43], [7.58, 3.82, 10.82], [10.47, 6.65, 10.03], [5.4, 10.22, 3.04], [6.03, 4.06, 6.64], [2.67, 1.1, 7.91], [1.02, 10.55, 6.52], [2.56, 0.92, 2.31], [0.57, 3.6, 3.55], [3.32, 10.72, 11.14], [9.89, 4.61, 1.69], [0.55, 2.25, 1.09], [3.62, 3.89, 3.69], [10.27, 6.91, 2.59], [10.24, 3.51, 10.38], [7.04, 7.62, 7.24], [5.76, 6.71, 5.16], [8.36, 2.38, 7.78], [1.44, 8.6, 9.8], [2.86, 2.11, 10.55], [8.98, 1.81, 1.33], [0.43, 0.63, 9.94], [2.69, 8.34, 3.69], [8.1, 6.04, 4.48], [7.97, 6.7, 0.29], [1.57, 5.86, 2.39], [0.22, 8.92, 4.48], [2.68, 6.49, 6.33], [4.56, 6.69, 2.52], [9.18, 8.06, 5.74], [0.31, 7.73, 6.88], [6.52, 2.53, 3.69], [5.5, 5.23, 9.53], [9.54, 9.33, 0.57], [5.86, 0.08, 9.89], [8.47, 5.3, 8.58], [5.3, 1.65, 1.38], [5.54, 0.84, 6.29], [6.79, 9.06, 4.88], [0.21, 4.57, 7.46], [8.2, 10.84, 6.87], [3.61, 6.99, 9.3], [2.62, 7.99, 0.91], [10.23, 10.01, 8.17], [3.11, 2.24, 5.55]]}}, "density": {"method": "The volume that VASP's r²SCAN+rVV10 gave after the learned potential's quench.", "known_error": "It was 4% from the measured density (root mean square) in 45 oxide glasses and dense films.", "g_per_cm3": 7.35}, "thermal_conductivity": {"method": "Calculated by the harmonic theory of Allen and Feldman, in r²SCAN+rVV10 without spin, by our plane-wave PAW DFT code. That relaxed the cell's atoms again at its volume, to 0.003 eV/Å, and found its force constants by perturbation theory, at 500 eV and Γ. They were interpolated to 4×4×4 wavevectors, with the long-ranged forces of the Born charges. A mode's diffusivity sums its couplings to the others by the heat flux, and we gave that sum's delta function a Gaussian's standard deviation of 1 meV, which is four spacings of the lower half of the modes. The modes have Bose–Einstein statistics, and the structure is frozen at every temperature. Anharmonicity, the long free paths of sound waves, any electrons' heat and a film's interfaces are left out.", "known_error": "It usually reads low, and it failed its check on films. For about 55 bulk oxide glasses at room temperature, it gave a median 0.8 of the measured value, and 0.65 to 1.1 for eight in ten. About a quarter of those were measured as diffusivities, which we multiplied by our own heat capacities. For 19 oxide and nitride films the median was 0.8 too, but that range was 0.5 to 1.6, and it predicted the changes between one laboratory's films no better than assuming none. In–Zn and In–Ga–Zn oxides read 0.45 to 0.75, and no oxide of Hf or Zr could be checked. Other temperatures are nearly unchecked, and the cold values can be much lower still, as Si₃N₄'s was at 100 K.", "at_300_k_w_per_m_k": 0.75, "along_x_y_and_z_at_300_k_w_per_m_k": [0.773, 0.768, 0.709], "by_temperature_w_per_m_k": {"100 K": 0.389, "150 K": 0.529, "200 K": 0.63, "250 K": 0.701, "300 K": 0.75, "400 K": 0.809, "500 K": 0.841, "600 K": 0.86}}, "dielectric_response": {"method": "Perturbation theory in r²SCAN+rVV10 by our DFT code, on a shifted 2×2×2 mesh, with the ions' part from the harmonic modes at Γ. One soft mode can dominate that part in a cell.", "known_error": "These weren't themselves checked against measurements. In 356 oxide cells both constants were a median 2% above those of a method in VASP, whose static constant erred by about 25% against measured oxides. That one was 1.6 to 1.8 times too high for five of nine films with much La or Zr, and only 0.4 to 0.6 of the four highest measured constants, those of Nb₂O₅, SrTa₂O₆, LaLuO₃ and a bismuth borate.", "electronic_dielectric_constant": 3.99, "static_dielectric_constant": 19.0, "mean_born_charges_e": {"Al": 2.83, "Hf": 4.73, "La": 4.09, "Lu": 3.6, "O": -2.4}}, "notes_on_the_results": {"remarks": ["1 of the 6 melts showed Bragg peaks at first, and ended amorphous only when cooled again, faster."]}, "run_times": ["r²SCAN+rVV10 relaxation, perturbation theory with a field and Allen–Feldman sums in our DFT code (101 atoms): 917 s on 16 vCPUs (AMD EPYC)."]}